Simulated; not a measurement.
{"formula": "Rb2HgBr3Cl", "space_group": "Immm", "property": "band gap", "method": {"name": "HSE06, without phonons or spin–orbit coupling, but for the values that name the coupling", "program": "dft", "known_error": "In our tests on 150 semiconductors to which it gave 1 to 4 eV, HSE06 missed the measured gap by 0.3 eV on average, and was up to about 1 eV too narrow in ionic ones."}, "notes": ["The change that spin–orbit coupling makes to the gap is from HSE06 made self-consistent with it.", "Coordinates of k are in the reciprocal axes of the conventional cell."], "values": {"band_gap_eV": 2.03, "gap_type": "indirect", "valence_top_at": "zone-boundary point k = (0.5, 0.5, 0)", "conduction_bottom_at": "Γ", "least_direct_gap_eV": 3.03, "least_direct_gap_at": "Γ", "band_gap_with_spin_orbit_eV": 1.98, "least_direct_gap_with_spin_orbit_eV": 2.89}, "structure": {"cell": {"a": 5.349, "b": 5.484, "c": 16.771}, "sites": [["Rb", "4i", 0, 0, 0.3655], ["Hg", "2a", 0, 0, 0], ["Br", "2d", 0.5, 0, 0.5], ["Br", "4i", 0, 0, 0.1642], ["Cl", "2b", 0, 0.5, 0.5]], "relaxed_in": "r²SCAN+rVV10", "starting_structure": "a calculated one from the Alexandria database"}, "ground_state": {"method": "r²SCAN+rVV10", "program": "dft", "energy_above_hull_meV_per_atom": 30, "band_gap_eV": 1.43, "band_gap_with_spin_orbit_eV": 1.39, "magnetic_order": "none"}, "run_times": {"this_property": ["HSE06 single point with band energies, 2 runs (7 atoms): 10 s (15 k-points, bands at 1 k-point) and 30 s (64 k-points, bands at 3 k-points) on 16 vCPUs (Intel Xeon).", "HSE06+SOC single point with band energies (7 atoms, 15 k-points, bands at 1 k-point): 46 s on 16 vCPUs (Intel Xeon).", "Together these used 23 vCPU-minutes."]}}